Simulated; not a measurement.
{"formula": "LiBrO4·3H2O", "space_group": "P6_3mc", "property": "relaxed structure and formation energy", "method": {"name": "r²SCAN+rVV10", "program": "dft", "known_error": "On molecular and organic crystals with hydrogen in our tests, none with a Hubbard U, it put 14 formation energies 0.1 eV per atom below their measured enthalpies, and made volumes 5% too small, on average. Its competing phases and elements may have used any of our builds. Put on one zero, their energies agreed within 0.13 meV per atom in nine of ten, but about one magnetic run in fifty ended in another state."}, "notes": ["A learned potential took the relaxation's first steps, and DFT finished it. No distortion of lower symmetry was looked for, except any that an order of spins or orbitals brings, so the crystal may be unstable against one.", "The hull is built from a list of measured and predicted phases of these elements, in the same method. Most of those were relaxed by a learned potential and then loosely by DFT, which in a few left the potential's cell as it was.", "The formation energy leaves out zero-point energy, which matters with so much hydrogen.", "A label such as O1 counts that element's sites, in the structure's order.", "The formation energy is relative to bcc Li, H₂ molecules, solid Br₂ and O₂ molecules.", "Our list of phases has no other structure of this formula, so none was compared.", "The gap in r²SCAN+rVV10 is typically 20 to 30% too narrow, by our tests."], "structure": {"cell": {"a": 7.719, "c": 5.309}, "sites": [["Li", "2a", 0, 0, 0], ["H", "12d", 0.0652, 0.3301, 0.2463], ["Br", "2b", "1/3", "2/3", 0.7861], ["O", "2b", "1/3", "2/3", 0.0908], ["O", "6c", 0.1209, 0.8791, 0.2498], ["O", "6c", 0.4475, 0.5525, 0.6802]], "relaxed_in": "r²SCAN+rVV10", "before_relaxation": {"source": "a measured one from the Crystallography Open Database", "space_group": "P6_3mc", "cell": {"a": 7.872, "c": 5.499}, "sites": [["Li", "2a", 0, 0, 0], ["H", "12d", 0.06, 0.318, 0.235], ["Br", "2b", "1/3", "2/3", 0.79], ["O", "2b", "1/3", "2/3", 0.085], ["O", "6c", 0.1204, 0.8796, 0.2515], ["O", "6c", 0.4453, 0.5547, 0.69]]}}, "values": {"formation_energy_eV_per_atom": -0.816, "energy_above_hull_meV_per_atom": 93, "cohesive_energy_eV_per_atom": 3.29, "band_gap_eV": 4.06, "gap_is_direct": false, "least_direct_gap_eV": 4.08, "density_g_per_cm3": 2.48, "volume_Å3_per_atom": 9.13, "magnetic_order": "none", "dimensions_of_bonding": 1, "is_polar": true, "nearest_neighbours_Å": {"H–O": 0.97, "Br–O": 1.62, "Li–O": 2.09}, "neighbours": {"Li": "6 O at 2.09 Å [LiO₆ octahedron, angles 84 to 96°]", "H": "1 O at 0.97 Å, facing 1 O at 1.96 Å (O–H···O 164°)", "Br": "4 O (1 at 1.62 and 3 at 1.63 Å) [BrO₄ tetrahedron]", "O1": "1 Br at 1.62 Å", "O2": "2 H at 0.97 Å (105° apart) and 2 Li at 2.09 Å (Li–O–Li 79°)", "O3": "1 Br at 1.63 Å"}, "shortest_distances_of_other_pairs_Å": {"Li–Li": 2.65}, "lowest_mixture_of_other_formulas": [{"formula": "LiBr·2H2O", "space_group": "P2_1/c", "share_of_atoms": 0.533, "formation_energy_eV_per_atom": -1.27, "structure_is_by_analogy": true}, {"formula": "O2", "space_group": "C2/m", "share_of_atoms": 0.267, "formation_energy_eV_per_atom": -0.068, "structure_is_from": "the Materials Project"}, {"formula": "H2O", "space_group": "R-3", "share_of_atoms": 0.2, "formation_energy_eV_per_atom": -1.067, "structure_is_from": "the Materials Project"}], "energy_above_that_mixture_meV_per_atom": 93}, "measured": ["Measured at 296 K: a = 7.872 Å and c = 5.499 Å (Blackburn et al., Acta Crystallographica C, 1993; COD 2001426). The relaxed volume is 7.2% smaller. In the measured cell, the relaxed fractional coordinates put every atom but H within 0.06 Å of its measured place, and every H within 0.12 Å. A measured place of H is often rough, above all where it was found with X-rays, which hardly see H and put it too near the atom that it is bonded to.", "Measured: volume 9.84 Å³/atom (296 K, diffraction)."], "notes_on_the_results": {"notes": ["Its volume ends 7% smaller than in the measured structure from which it began. The calculation leaves out thermal and zero-point expansion.", "Through its 6 O, Li shares faces with 2 Li. Through its 4 O, Br shares no corner.", "The strongest bonds, judged by their lengths, form chains and separate BrO₄ groups, and the shortest contact between those is H–O at 1.96 Å. Between atoms other than H it is O–O at 2.91 Å.", "No moments survive from a start with parallel spins.", "The band gap is indirect, from K to Γ. The least direct gap lies at Γ."]}, "run_times": {"relaxation_and_ground_state": ["r²SCAN+rVV10 single point (30 atoms, 45 k-points, spin-polarised): 22 s on 4 vCPUs (AMD EPYC).", "r²SCAN+rVV10 relaxation, 2 runs (30 atoms): 10 s (175 k-points, 2 steps) and 12 s (45 k-points, 10 steps) on 16 vCPUs (AMD EPYC).", "r²SCAN+rVV10 single point with band energies (30 atoms, 45 k-points, bands at 43 k-points): 9 s on 16 vCPUs (AMD EPYC).", "r²SCAN+rVV10 single point with band energies (30 atoms, 45 k-points, bands at 8 k-points): 12 s on 4 vCPUs (AMD EPYC).", "Together these used 11 vCPU-minutes."]}}